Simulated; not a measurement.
{"formula": "Mg2Ir3Sn2", "space_group": "R-3m", "property": "Bader charges", "method": {"name": "r²SCAN, with Bader's analysis of the density", "program": "our DFT code", "known_error": "In our tests on over 100 crystals, our DFT code's and VASP's mean charges of an element differed by 0.01 e in the median, and by about 0.3 e at most, in perchlorates, where our DFT code's match a calculation with all the electrons."}, "notes": ["Sites are numbered by element in the order of the structure's list, and are given only where an element's atoms differ by 0.05 e or more.", "A Bader charge is not an oxidation state: in a salt it's usually smaller, and in an alloy it also counts how the atoms share the space.", "Our own script averages the atoms' charges, and gives any maximum of the density on a bond between two like atoms of a non-metal or metalloid to those atoms.", "Electrons between the atoms, as in an electride, count as an atom's unless the density has a maximum there.", "The values leave out spin–orbit coupling."], "structure": {"cell": {"a": 4.511, "c": 21.096}, "sites": [["Mg", "6c", 0, 0, 0.1317], ["Ir", "3a", 0, 0, 0], ["Ir", "6c", 0, 0, 0.2606], ["Sn", "6c", 0, 0, 0.3913]], "relaxed_in": "r²SCAN", "starting_structure": "a calculated one from the Alexandria database"}, "values": {"mean_charges_e": {"Mg": 1.59, "Ir": -1.53, "Sn": 0.71}, "charges_of_unlike_sites_e": {"Ir1": -0.85, "Ir2": -1.88}, "mean_basin_volumes_Å3": {"Mg": 6.1, "Ir": 25.4, "Sn": 17.7}}, "ground_state": {"method": "r²SCAN", "program": "our DFT code", "energy_above_hull_meV_per_atom": 47, "magnetic_order": "none"}, "run_times": {"this_property": ["Our DFT code, r²SCAN single point with Bader charges (7 atoms, 864 k-points): 19 s on 4 vCPUs (AMD EPYC)."]}}